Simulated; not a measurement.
{"formula": "Cu3Co3Te2O16", "space_group": "P1", "property": "band gap and magnetic moments under pressure", "method": {"name": "r²SCAN+U (U = 2.3 eV on Co), from cells of slightly less and more volume with the shape and atoms relaxed, at 0 K", "program": "dft", "known_error": "In our tests of r²SCAN on nine mostly stiff crystals without moments, the gap's dE/d ln V was on average 1.0 eV from the measured one and its dE/dP 7 meV per GPa, though a soft crystal's error per GPa can be many times that, and those tests say nothing of a magnet's slopes."}, "notes": ["The slopes leave out spin–orbit coupling, which can change them.", "The remaining notes are on the crystal's structure and ground state.", "r²SCAN binds monovalent Cu in oxides too weakly against divalent Cu and the metal, by about 0.1 eV for each Cu atom in our test against measurement. So it makes Cu₂O unstable against CuO and Cu, though the real one is stable.", "r²SCAN+U can choose the wrong magnetic order, or give one to a crystal that really has none."], "caution": "Some of these results are doubtful; see the notes after them.", "structure": {"cell": {"a": 5.684, "b": 5.711, "c": 8.985, "alpha": 91.24, "beta": 89.73, "gamma": 119.94}, "sites": [["Cu", "1a", 0, 0, 0], ["Cu", "1a", 0.1661, 0.8301, 0.4998], ["Cu", "1a", 0.6598, 0.8286, 0.4973], ["Co", "1a", 0.493, 0.4916, 0.9971], ["Co", "1a", 0.6621, 0.3238, 0.4977], ["Co", "1a", 1.0003, 0.4924, -0.0024], ["Te", "1a", 0.1679, 0.33, 0.7226], ["Te", "1a", 0.4995, 0.0014, 0.22], ["O", "1a", 0.1621, 0.8279, 0.1157], ["O", "1a", 0.1708, 0.3397, 0.0995], ["O", "1a", 0.3153, 0.6266, 0.8752], ["O", "1a", 0.3225, 0.186, 0.8697], ["O", "1a", 0.3412, 0.6992, 0.3644], ["O", "1a", 0.3563, 0.1595, 0.3693], ["O", "1a", 0.5014, 0.495, 0.6173], ["O", "1a", 0.493, 0.0058, 0.6007], ["O", "1a", 0.6635, 0.8243, 0.1183], ["O", "1a", 0.666, 0.3331, 0.1135], ["O", "1a", 0.7971, 0.1528, 0.369], ["O", "1a", 0.8342, 0.65, 0.4014], ["O", "1a", 0.826, 0.6516, 0.9049], ["O", "1a", 0.8662, 0.1848, 0.8704], ["O", "1a", 0.9928, 0.4899, 0.6195], ["O", "1a", 0.997, 0.9911, 0.6183]], "relaxed_in": "r²SCAN+U (U = 2.3 eV on Co)", "starting_structure": "a calculated one from the Materials Project"}, "values": {"gap_slope_with_pressure_meV_per_GPa": -2.4, "gap_slope_with_log_volume_eV": 0.31, "least_direct_gap_slope_with_log_volume_eV": 0.5, "log_moment_slope_with_log_volume": 2.75, "hydrostatic_bulk_modulus_GPa": 128}, "ground_state": {"method": "r²SCAN+U", "program": "dft", "energy_above_hull_meV_per_atom": 115, "band_gap_eV": 0.14, "band_gap_with_spin_orbit_eV": 0.14, "magnetic_order": "antiferromagnetic"}, "notes_on_the_results": {"notes": ["With 1% less and more volume (steps of 0.01 in ln V), and the shape and atoms relaxed, in the same magnetic order, the pressure changes by +1.31 and −1.24 GPa, which is a bulk modulus of 128 GPa. Each 1% of volume changes a by 0.30%, b by 0.35% and c by 0.33%, and the angles too.", "The r²SCAN+U gap changes by −3 meV when squeezed and by +3 meV when stretched, so dE/d ln V is 0.31 eV and dE/dP is −2.4 meV per GPa.", "The least direct gap changes by −5 meV when squeezed and by +5 meV when stretched, so its dE/d ln V is 0.50 eV and its dE/dP is −3.9 meV per GPa.", "The integral of the spin density's size, which is 0.26 μB per atom, changes by −2.63% when squeezed and by +2.87% when stretched, so d ln m/d ln V is 2.75.", "A slope of under 1 eV in the volume is within the method's error, so even its sign is unsure.", "The remaining notes are on the crystal's structure and ground state.", "One compound that might be among its lowest competing phases, Cu₅Co₁₉O₃₂ (structure by analogy, space group R3m, with 56 atoms in its primitive cell), went uncalculated, so the energy above the hull may be too low.", "The ground state's band edges weren't searched for again with spin–orbit coupling, so its gap with that may be too wide.", "The crystal has moments on Cu, which has no U, and in our tests on such compounds so narrow a gap in r²SCAN+U was typically a seventh of HSE06's."]}, "run_times": {"this_property": ["r²SCAN+U relaxation in a fixed cell, 9 runs (48 atoms, 84 k-points, spin-polarised): from 7.3 min (4 steps) to 31 min (7 steps) on 16 vCPUs, summing to 2.9 h.", "r²SCAN+U single point with band energies, 3 runs (48 atoms, 84 k-points, bands at 145 k-points, spin-polarised): 3.8 to 8.4 min each on 16 vCPUs, summing to 21 min.", "Together these used 52 vCPU-hours."]}}